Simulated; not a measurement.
{"formula": "BeO", "space_group": "F-43m", "property": "Seebeck coefficient against doping and temperature", "of": {"carriers": "electrons"}, "method": {"name": "Boltzmann equation at a constant relaxation time, on HSE06's bands with spin–orbit coupling, as our own script fitted them to its levels and r²SCAN's", "program": "The DFT code and BoltzTraP2 26.3.1", "known_error": "In our only tests with gaps over 1 eV in r²SCAN, on three oxides and TiCoSb, whose gaps reach 2.2 eV, it fell short of all 14 measured coefficients, typically by a third."}, "notes": ["BoltzTraP2 interpolated the bands from 214 k-points that symmetry leaves distinct, and misses further points near the edges by about 1 meV.", "Each mass is that of one parabolic band with as many electrons and the same conductivity or Seebeck coefficient.", "While one sign of carrier conducts, the coefficient depends on how the relaxation time changes with energy, and not on its length. The second set of values has scattering in proportion to the density of states, which in doped crystals missed measurements by more, nearly always falling short, and sometimes had the wrong sign.", "The highest power factor is sought among the dopings of 10¹⁷ to 10²¹ per cm³ that give the coefficient the carriers' own sign, and leave the Fermi level within 0.5 eV of the gap.", "Doping only moves the Fermi level in the static crystal's bands, which is crude at 10²¹ per cm³. Phonon drag and polarons are left out, and whether the crystal can be so doped or so heated isn't calculated.", "The remaining notes are on the crystal's structure and ground state.", "The gap in r²SCAN is typically 20 to 30% too narrow, by our tests."], "caution": "The crystal's structure or ground state is in some doubt; see the notes after the results.", "structure": {"cell": {"a": 3.796}, "sites": [["Be", "4a", 0, 0, 0], ["O", "4c", 0.25, 0.25, 0.25]], "relaxed_in": "r²SCAN", "starting_structure": "a calculated one from the Alexandria database"}, "values": {"net_doping_per_cm3": [1e+18, 1e+19, 1e+20, 1e+21], "seebeck_coefficient_microvolt_per_K": {"300 K": [-492, -296, -122, -30], "600 K": [-582, -385, -196, -59], "900 K": [-635, -437, -244, -86]}, "seebeck_coefficient_with_scattering_by_density_of_states_microvolt_per_K": {"300 K": [-444, -251, -90, -19], "600 K": [-536, -339, -156, -38], "900 K": [-588, -391, -201, -57]}, "conductivity_over_relaxation_time_1e18_per_ohm_m_s": {"300 K": [0.061, 0.61, 6.0, 58], "600 K": [0.06, 0.6, 6.0, 57], "900 K": [0.059, 0.59, 5.9, 57]}, "fermi_level_above_the_conduction_band_bottom_eV": {"300 K": [-0.08, -0.02, 0.07, 0.36], "600 K": [-0.22, -0.1, 0.04, 0.35], "900 K": [-0.38, -0.2, 0.0, 0.34]}, "conductivity_mass_in_electron_masses": {"300 K": [0.46, 0.46, 0.47, 0.49], "600 K": [0.47, 0.47, 0.47, 0.49], "900 K": [0.47, 0.47, 0.48, 0.49]}, "seebeck_mass_in_electron_masses": {"300 K": [0.99, 0.99, 0.99, 1.0], "600 K": [0.99, 0.99, 1.0, 1.0], "900 K": [1.0, 1.0, 1.0, 1.0]}, "highest_power_factor_over_relaxation_time_1e10_W_per_m_K2_s": {"300 K": 9.0, "600 K": 25, "900 K": 46}, "doping_at_that_power_factor_per_cm3": {"300 K": 9e+19, "600 K": 3e+20, "900 K": 4e+20}, "seebeck_coefficient_at_that_power_factor_microvolt_per_K": {"300 K": -130, "600 K": -130, "900 K": -133}, "gap_of_these_bands_eV": 8.67}, "ground_state": {"method": "r²SCAN", "program": "dft", "energy_above_hull_meV_per_atom": 7, "magnetic_order": "none"}, "notes_on_the_results": {"notes": ["The bands are r²SCAN's, corrected by a fit to HSE06's own levels at 68 k-points. Near the edges the fit misses a point that is left out of it by about 1 meV, on average.", "The bands have a gap of 8.67 eV, against a gap of 7.77 eV in r²SCAN with spin–orbit coupling.", "Within 0.3 eV of their bottom, the conduction bands have minima at X (3 valleys). Valleys with a barrier of under 15 meV between them count as one.", "The remaining notes are on the crystal's structure and ground state.", "The crystal lies 7 meV per atom above another structure of this formula, a measured one (COD 9008861) in space group P6_3mc."]}, "run_times": {"this_property": ["r²SCAN+SOC single point with band energies, 6 runs (2 atoms, 9×9×9 k-mesh): from 4 s (bands at 4 k-points) to 6 s (bands at 101 k-points) on 4 vCPUs (AMD EPYC), summing to 30 s.", "Gaussian-process model of a hybrid's correction to the bands, 3 runs: 2 to 3 s each on 4 vCPUs (AMD EPYC), summing to 7 s.", "HSE06+SOC single point with band energies, 2 runs (2 atoms, 7×7×7 k-mesh, light settings): 5 s (bands at 28 k-points) and 5 s (bands at 20 k-points) on 16 vCPUs (AMD EPYC).", "BoltzTraP2, band interpolation and Boltzmann transport (2 atoms, 8 bands, 214 irreducible k-points): 13 s on 4 vCPUs (AMD EPYC).", "BoltzTraP2, band interpolation and search for valleys (2 atoms, 8 bands, 214 irreducible k-points): 10 s on 4 vCPUs (AMD EPYC).", "Together these used 6.7 vCPU-minutes."]}}